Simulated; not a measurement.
{"formula": "Sc8Au2C3N3", "space_group": "P-3m1", "property": "relaxed structure and formation energy", "method": {"name": "r²SCAN", "program": "dft", "known_error": "On alloys and other crystals with few anions or none in our tests, it missed measured formation enthalpies by 0.05 eV per atom and volumes by 1.5% on average. Its competing phases and elements may have used any of our builds. Put on one zero, their energies agreed within 0.13 meV per atom in nine of ten, but about one magnetic run in fifty ended in another state."}, "notes": ["A learned potential took the relaxation's first steps, and DFT finished it. No distortion of lower symmetry was looked for, except any that an order of spins or orbitals brings, so the crystal may be unstable against one.", "The values with spin–orbit coupling rest on a further run, with no atom moved. All the others leave it out.", "The hull is built from a list of measured and predicted phases of these elements, in the same method. Most of those were relaxed by a learned potential and then loosely by DFT, which in a few left the potential's cell as it was.", "In our tests the cohesive energies of 22 transition metals missed by 0.4 eV per atom on average, and a compound carries its elements' errors in proportion.", "The states at the Fermi level are averaged over about 0.1 eV.", "A label such as Sc1 counts that element's sites, in the structure's order.", "Our list of phases has no other structure of this formula, so none was compared."], "structure": {"cell": {"a": 3.285, "c": 24.284}, "sites": [["Sc", "2c", 0, 0, 0.161], ["Sc", "2c", 0, 0, 0.3466], ["Sc", "2d", "1/3", "2/3", 0.0553], ["Sc", "2d", "1/3", "2/3", 0.449], ["Au", "2d", "1/3", "2/3", 0.2584], ["C", "1a", 0, 0, 0], ["C", "2d", "1/3", "2/3", 0.8825], ["N", "1b", 0, 0, 0.5], ["N", "2d", "1/3", "2/3", 0.6082]], "relaxed_in": "r²SCAN", "before_relaxation": {"source": "a calculated one from the Open Quantum Materials Database", "space_group": "P-3m1", "cell": {"a": 3.283, "c": 24.369}, "sites": [["Sc", "2c", 0, 0, 0.1607], ["Sc", "2c", 0, 0, 0.3466], ["Sc", "2d", "1/3", "2/3", 0.0553], ["Sc", "2d", "1/3", "2/3", 0.449], ["Au", "2d", "1/3", "2/3", 0.2571], ["C", "1a", 0, 0, 0], ["C", "2d", "1/3", "2/3", 0.8834], ["N", "1b", 0, 0, 0.5], ["N", "2d", "1/3", "2/3", 0.6084]]}}, "values": {"formation_energy_eV_per_atom": -1.147, "energy_above_hull_meV_per_atom": 114, "cohesive_energy_eV_per_atom": 5.91, "band_gap_eV": 0.0, "states_at_fermi_level_per_eV_per_atom": 0.46, "unenhanced_sommerfeld_coefficient_mJ_per_K2_per_mol_of_atoms": 1.09, "density_g_per_cm3": 6.09, "volume_Å3_per_atom": 14.18, "magnetic_order": "none", "formation_energy_with_spin_orbit_eV_per_atom": -1.148, "band_gap_with_spin_orbit_eV": 0.0, "states_at_fermi_level_with_spin_orbit_per_eV_per_atom": 0.4, "dimensions_of_bonding": 3, "is_polar": false, "nearest_neighbours_Å": {"Sc–C": 2.17, "Sc–N": 2.19, "Sc–Au": 2.86}, "neighbours": {"Sc1": "3 C at 2.17 Å, 3 Au at 3.03 Å and 9 Sc (3 at 3.19 and 6 at 3.28 Å)", "Sc2": "3 N at 2.19 Å, 3 Au at 2.86 Å and 9 Sc (3 at 3.13 and 6 at 3.28 Å)", "Sc3": "6 C (3 at 2.32 and 3 at 2.42 Å) and 12 Sc (3 at 3.19, 6 at 3.28 and 3 at 3.29 Å) [ScC₆ octahedron, angles 85 to 92°]", "Sc4": "6 N (3 at 2.26 and 3 at 2.35 Å) and 12 Sc (3 at 3.12, 3 at 3.13 and 6 at 3.28 Å) [ScN₆ octahedron]", "Au": "6 Sc (3 at 2.86 and 3 at 3.03 Å) and 6 Au at 3.28 Å", "C1": "6 Sc at 2.32 Å", "C2": "6 Sc (3 at 2.17 and 3 at 2.42 Å)", "N1 and N2": "6 Sc at 2.19 to 2.35 Å"}, "lowest_mixture_of_other_formulas": [{"formula": "Sc4C3", "space_group": "I-43d", "share_of_atoms": 0.438, "formation_energy_eV_per_atom": -0.641, "structure_is_from": "the Materials Project"}, {"formula": "ScN", "space_group": "Fm-3m", "share_of_atoms": 0.375, "formation_energy_eV_per_atom": -2.18, "structure_is_from": "the Materials Project"}, {"formula": "ScAu2", "space_group": "I4/mmm", "share_of_atoms": 0.188, "formation_energy_eV_per_atom": -0.874, "structure_is_from": "the Materials Project"}], "energy_above_that_mixture_meV_per_atom": 114}, "notes_on_the_results": {"notes": ["Through its 0 to 6 C and 0 to 6 N, each Sc shares edges with 3 to 12 Sc, and corners with 6 to 9 Sc (Sc–C/N–Sc 97 to 180°). That count leaves out Au.", "The formation energy is relative to hcp Sc (ferromagnetic in r²SCAN, unlike the real metal; the moments lower that metal by about 40 meV per Sc atom), fcc Au, graphite and N₂ molecules.", "No state is clearly lower than this one, of those found from six collinear starts."]}, "run_times": {"relaxation_and_ground_state": ["The learned potential PET-MAD, first guess at the structure, which DFT may not use (16 atoms): 12 s on 4 vCPUs (AMD EPYC).", "r²SCAN single point, 5 runs (16 atoms): from 9 s (216 k-points, light settings) to 21 s (242 k-points, light settings) on 4 vCPUs (Intel Xeon), summing to 70 s.", "r²SCAN single point, 10 runs: from 9 s (16 atoms, 225 k-points, spin-polarised, light settings) to 2.3 min (32 atoms, 256 k-points, spin-polarised) on 16 vCPUs, summing to 6.8 min.", "r²SCAN relaxation, 2 runs (16 atoms, 225 k-points, spin-polarised, 5 steps): 13 to 28 s each on 16 vCPUs.", "r²SCAN single point with band energies (16 atoms, 288 k-points, bands at 131 k-points): 18 s on 16 vCPUs (Intel Xeon).", "r²SCAN single point with density of states (16 atoms, 144 k-points, 1,152-point k-mesh for the density of states): 7 s on 16 vCPUs (AMD EPYC).", "r²SCAN+SOC single point with density of states (16 atoms, 144 k-points, 1,152-point k-mesh for the density of states): 38 s on 16 vCPUs (AMD EPYC).", "Together these used 2.4 vCPU-hours."]}}